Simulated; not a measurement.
{"formula": "MgV3O4F4", "space_group": "Pm", "property": "Bader charges", "method": {"name": "r²SCAN+U (U = 1 eV on V), with Bader's analysis of the density", "program": "our DFT code", "known_error": "In our tests on over 100 crystals, our DFT code's and VASP's mean charges of an element differed by 0.01 e in the median, and by about 0.3 e at most, in perchlorates, where our DFT code's match a calculation with all the electrons."}, "notes": ["Sites are numbered by element in the order of the structure's list, and are given only where an element's atoms differ by 0.05 e or more.", "A Bader charge is not an oxidation state: in a salt it's usually smaller, and in an alloy it also counts how the atoms share the space.", "Our own script averages the atoms' charges, and gives any maximum of the density on a bond between two like atoms of a non-metal or metalloid to those atoms.", "The remaining notes are on the crystal's structure and ground state.", "In our tests on oxides, the gap in r²SCAN with a U missed measured ones by 0.5 eV on average, and was about as often too wide as too narrow.", "r²SCAN+U can choose the wrong magnetic order, or give one to a crystal that really has none."], "caution": "The crystal's structure or ground state is in some doubt; see the notes after the results.", "values": {"mean_charges_e": {"Mg": 1.8, "V": 2.06, "O": -1.16, "F": -0.84}, "charges_of_unlike_sites_e": {"V1": 2.2, "V2": 1.96, "V3": 2.02, "O1": -1.18, "O2": -1.14, "O3": -1.13, "O4": -1.17}, "mean_basin_volumes_Å3": {"Mg": 4.5, "V": 7.8, "O": 13.5, "F": 14.4}}, "structure": {"cell": {"a": 4.742, "b": 3.071, "c": 9.596, "beta": 90.17}, "sites": [["Mg", "1a", 0, 0, 0], ["V", "1a", 0.4614, 0, 0.496], ["V", "1b", 0.5051, 0.5, 0.7494], ["V", "1b", 0.9668, 0.5, 0.293], ["O", "1a", 0.1712, 0, 0.3628], ["O", "1a", 0.6814, 0, 0.6602], ["O", "1b", 0.2785, 0.5, 0.5923], ["O", "1b", 0.6573, 0.5, 0.4101], ["F", "1a", 0.3055, 0, 0.862], ["F", "1a", 0.7764, 0, 0.1754], ["F", "1b", 0.173, 0.5, 0.1025], ["F", "1b", 0.7981, 0.5, 0.9111]], "relaxed_in": "r²SCAN+U (U = 1 eV on V)", "starting_structure": "a calculated one from the Materials Project"}, "ground_state": {"method": "r²SCAN+U", "program": "our DFT code", "energy_above_hull_meV_per_atom": 87, "magnetic_order": "ferromagnetic", "kind_of_order_is_decided_in_this_method": false}, "notes_on_the_results": {"notes": ["The remaining notes are on the crystal's structure and ground state.", "The magnetic order is undecided, since the lowest states are too close to rank with confidence."]}, "run_times": {"this_property": ["Our DFT code, r²SCAN+U single point with Bader charges (12 atoms, 256 k-points, spin-polarised): 52 s on 16 vCPUs (AMD EPYC)."]}}